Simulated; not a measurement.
{"material": "amorphous SiO₂/largely crystalline HfO₂ with an oxide layer of 50% Ra and 50% Th", "family": "dipole layers between amorphous silica and largely crystalline hafnia", "design": {"dopant": "Ra", "codopant": "Th", "share": 50}, "added_cations_1e14_per_cm2": {"Ra": 3.63, "Th": 3.63}, "method": "Learned potentials made this structure. NEP89 quenched the two films, and PET-MAD relaxed them, and then, with every mass set to 25 u, melted the middle of the stack at 5000 K, held it at 3200 K for 4.5 ps, cooled it to 1400 K in 9 ps and then to 100 K, and relaxed it. r²SCAN at 500 eV (PAW, Γ point, dipole correction) then relaxed it for up to 12 steps, towards 0.12 eV/Å. Atoms tagged 0 stayed where the potentials put them, and those tagged 2 moved as one body. The undoped stacks' and crystalline oxides' values were calculated beforehand in the DFT code, with the same PAW files. A threshold shift is the vacuum step of a blank, which is the same stack with a layer of HfO₂, less this stack's.", "check_against_measurements": "This method missed its check: for six elements, differences between mean shifts were 0.32 V off, where 0.25 was allowed and predicting no change gives 0.44. That supports a large change's direction, and not its size. The other quantities are unchecked. No measured shift was compared for Ra. No measured shift was compared for Th.", "limits": "There is no silicon channel, gate metal or fixed charge, and the layer was put at the interface by hand. The potentials have no explicit long-range electrostatics. PET-MAD's energies favour large dipoles more than r²SCAN's do, so it probably exaggerates differences between layers. The slab's free faces can set its gap. The melt's height is fixed by an assumed volume for each oxide, which the added thickness mostly repeats.", "note": "This is one small glass. Its step scatters from glass to glass by 0.6 to 1.2 V, depending on the layer, so only the mean of many is a prediction. A state's shares are as the DFT code divides it among the atoms, and another division would give other shares.", "zero_of_the_shifts": "The blank only adds HfO₂ to HfO₂, which should shift nothing, yet its vacuum step lies 0.26 ± 0.05 V from that of the stack with no layer, for an unknown cause. So the zero of these shifts is unsure by about that much, and those from the blank were mostly more negative than the measured ones.", "threshold_shift_of_all_cells_V": {"mean": -0.759, "standard_error": 0.076, "cells": 128, "mean_from_the_stack_with_no_layer": -0.494}, "r2SCAN": {"vacuum_step_hafnia_less_silica_eV": -1.347, "slab_gap_eV": 3.841, "highest_filled_state_shares": {"Si": 0.01, "O": 0.9, "Hf": 0.02, "Th": 0.05, "Ra": 0.02}, "lowest_empty_state_shares": {"Si": 0.01, "O": 0.4, "Hf": 0.05, "Th": 0.46, "Ra": 0.08}, "threshold_shift_V": -0.628, "largest_force_left_eV_per_angstrom": 0.095, "dopants": {"Ra": {"effective_coordination_number": 6.14, "oxygen_bond_angstrom": 2.81, "share_of_its_oxygens_on_Si": 0.4, "share_of_its_oxygens_on_Hf": 0.6}, "Th": {"effective_coordination_number": 5.18, "oxygen_bond_angstrom": 2.301, "share_of_its_oxygens_on_Si": 0.38, "share_of_its_oxygens_on_Hf": 0.62}}, "Si_O_Si_bridges": 41, "oxygens_on_one_Si": 14, "O_O_bonds": 0}, "structure_from_the_learned_potentials": {"cell_angstrom": [10.5, 10.5, 30.0], "elements": "Si Si O O O Si O Si Si O O Si O O Si O O O O O O Si O O Si Si Si Si O O O Si O O O O Si O Si O O O O O Si O O O Si O O Si O Si O O Si O O O Si O Si O O O O O Si O Si O O O O Hf O Hf O Hf O O Hf O Hf Hf O O Hf O O O Hf O Hf O Hf O O O Hf O Hf O Hf Hf O Hf O O O O O O O O O O O O Hf O O O O Hf Hf O O Hf O O O Hf Hf Hf O Hf O O Hf O O O Th O Th O O O O O O Th O O Ra O O Ra Ra Th O Ra", "tags": "01101100010001111011011010111101100111011111110010010011101000001100010021211111222212222112121221111122111221211121212122121212122221222111221111111111111111111111", "positions_angstrom": [[5.265, 9.789, 6.255], [7.501, 5.79, 9.306], [9.805, 5.988, 13.68], [4.364, 3.748, 6.66], [8.497, 5.139, 10.434], [1.712, 10.21, 15.802], [2.082, 4.79, 7.311], [4.171, 7.804, 8.269], [0.012, 1.104, 6.982], [3.01, 9.843, 12.361], [4.382, 6.175, 7.988], [0.307, 8.926, 5.991], [2.952, 1.602, 7.465], [0.006, 3.522, 11.274], [9.776, 9.192, 11.007], [1.132, 8.932, 14.992], [5.149, 7.563, 12.351], [5.263, 8.869, 7.633], [3.436, 1.908, 17.373], [1.39, 1.424, 12.013], [6.665, 4.502, 8.781], [5.582, 7.582, 13.938], [1.779, 2.923, 9.191], [0.81, 10.486, 6.094], [1.387, 3.042, 12.025], [8.231, 9.89, 6.228], [0.04, 6.803, 12.526], [5.055, 7.033, 10.815], [4.501, 4.675, 13.175], [1.221, 3.505, 13.564], [0.596, 0.721, 8.48], [5.497, 4.666, 14.451], [8.819, 10.483, 11.011], [3.448, 6.298, 5.619], [4.139, 8.991, 5.329], [7.819, 1.546, 12.862], [2.033, 0.101, 11.323], [9.726, 8.221, 12.312], [2.056, 1.378, 8.798], [1.589, 7.103, 12.964], [9.34, 8.239, 9.788], [4.042, 2.023, 13.651], [6.516, 6.796, 10.137], [6.474, 3.427, 14.627], [10.079, 4.804, 10.352], [5.447, 3.455, 11.019], [1.498, 8.148, 5.2], [10.365, 4.466, 8.787], [7.587, 0.996, 11.325], [6.758, 9.815, 5.569], [2.825, 8.132, 7.41], [6.277, 3.132, 9.645], [8.307, 6.558, 8.08], [2.994, 7.885, 5.803], [4.207, 8.043, 9.866], [2.799, 0.563, 9.967], [4.216, 4.306, 11.627], [8.932, 0.849, 6.619], [0.827, 9.627, 10.904], [9.318, 9.075, 5.301], [3.603, 5.219, 6.88], [0.397, 2.699, 6.872], [4.455, 2.186, 7.267], [5.073, 0.924, 6.43], [4.172, 5.693, 10.824], [0.285, 6.07, 11.066], [5.297, 2.321, 8.666], [10.45, 8.149, 7.409], [1.056, 3.74, 7.98], [6.151, 0.286, 11.516], [9.045, 8.014, 8.238], [8.076, 9.159, 7.661], [2.18, 5.782, 24.741], [2.194, 4.44, 21.15], [9.176, 5.781, 24.737], [9.02, 8.694, 19.405], [7.323, 9.955, 19.057], [3.81, 5.578, 20.634], [10.398, 7.291, 19.746], [7.609, 0.956, 20.556], [9.169, 2.972, 24.797], [2.175, 0.531, 24.747], [0.427, 1.823, 24.375], [0.431, 0.569, 22.791], [9.318, 3.32, 18.671], [9.183, 9.66, 23.277], [9.181, 0.532, 24.748], [0.426, 3.296, 22.988], [3.928, 7.071, 24.373], [9.177, 3.525, 16.756], [7.347, 7.487, 19.979], [5.678, 8.221, 24.8], [7.437, 5.607, 20.618], [5.674, 0.531, 24.733], [4.272, 10.479, 17.016], [7.436, 0.564, 22.79], [2.179, 4.409, 23.269], [2.437, 1.917, 20.237], [5.127, 8.591, 17.359], [6.258, 8.982, 14.254], [4.05, 0.835, 20.754], [5.567, 9.726, 21.155], [9.173, 4.406, 23.271], [7.414, 5.818, 22.791], [0.581, 5.672, 20.7], [5.744, 8.743, 19.411], [0.45, 2.014, 18.682], [5.671, 4.411, 23.273], [2.18, 2.973, 24.798], [9.221, 4.862, 21.156], [2.178, 8.223, 24.799], [1.856, 4.056, 16.711], [0.926, 1.072, 15.566], [5.727, 1.825, 20.42], [7.432, 8.542, 22.988], [9.314, 2.054, 20.767], [5.673, 5.779, 24.751], [0.183, 9.965, 19.233], [3.916, 0.562, 22.786], [3.694, 4.634, 18.803], [5.679, 9.653, 23.27], [5.671, 2.971, 24.798], [2.136, 7.086, 17.471], [3.929, 8.538, 22.98], [9.031, 9.926, 21.123], [3.923, 1.822, 24.367], [2.105, 3.22, 18.523], [3.925, 3.286, 22.972], [5.664, 4.799, 21.08], [7.427, 7.071, 24.375], [0.431, 8.542, 22.978], [0.432, 5.819, 22.786], [7.421, 3.291, 22.978], [0.509, 0.96, 20.551], [0.431, 7.075, 24.369], [2.18, 9.659, 23.271], [3.932, 5.815, 22.789], [2.642, 8.486, 13.74], [4.105, 7.509, 14.744], [4.459, 4.643, 15.736], [7.424, 1.825, 24.369], [9.183, 8.221, 24.8], [2.174, 9.991, 21.114], [0.521, 4.588, 19.008], [1.997, 8.612, 19.287], [4.542, 7.08, 19.417], [5.736, 0.749, 13.666], [7.511, 2.191, 10.178], [3.285, 10.306, 15.164], [5.855, 0.786, 16.168], [2.263, 6.927, 20.74], [7.766, 4.722, 18.91], [7.948, 1.821, 18.661], [4.073, 6.465, 17.116], [2.162, 9.87, 17.308], [4.124, 10.134, 19.094], [8.693, 0.246, 16.536], [9.111, 8.455, 17.462], [6.27, 6.159, 14.436], [5.956, 3.121, 17.7], [10.251, 6.303, 16.353], [2.625, 2.745, 15.141], [2.774, 3.632, 11.467], [9.012, 3.561, 14.012]]}, "structure_after_r2SCAN": {"cell_angstrom": [10.5, 10.5, 30.0], "elements": "Si Si O O O Si O Si Si O O Si O O Si O O O O O O Si O O Si Si Si Si O O O Si O O O O Si O Si O O O O O Si O O O Si O O Si O Si O O Si O O O Si O Si O O O O O Si O Si O O O O Hf O Hf O Hf O O Hf O Hf Hf O O Hf O O O Hf O Hf O Hf O O O Hf O Hf O Hf Hf O Hf O O O O O O O O O O O O Hf O O O O Hf Hf O O Hf O O O Hf Hf Hf O Hf O O Hf O O O Th O Th O O O O O O Th O O Ra O O Ra Ra Th O Ra", "tags": "01101100010001111011011010111101100111011111110010010011101000001100010021211111222212222112121221111122111221211121212122121212122221222111221111111111111111111111", "positions_angstrom": [[5.265, 9.789, 6.255], [7.502, 5.792, 9.308], [9.924, 6.062, 13.724], [4.364, 3.748, 6.66], [8.508, 5.159, 10.431], [1.776, 10.292, 15.809], [2.082, 4.79, 7.311], [4.171, 7.804, 8.269], [0.012, 1.104, 6.982], [3.035, 9.924, 12.373], [4.382, 6.175, 7.988], [0.307, 8.926, 5.991], [2.952, 1.602, 7.465], [0.018, 3.56, 11.289], [9.781, 9.216, 11.001], [1.2, 8.989, 15.031], [5.152, 7.625, 12.325], [5.263, 8.869, 7.633], [3.508, 2.065, 17.384], [1.395, 1.466, 11.974], [6.665, 4.502, 8.781], [5.609, 7.657, 13.906], [1.786, 2.923, 9.183], [0.81, 10.486, 6.094], [1.404, 3.081, 12.036], [8.231, 9.89, 6.228], [0.09, 6.86, 12.53], [5.063, 7.068, 10.803], [4.525, 4.76, 13.151], [1.257, 3.528, 13.574], [0.596, 0.721, 8.48], [5.532, 4.767, 14.417], [8.82, 10.503, 10.991], [3.448, 6.298, 5.619], [4.139, 8.991, 5.329], [7.81, 1.572, 12.844], [2.04, 0.134, 11.32], [9.723, 8.246, 12.299], [2.056, 1.378, 8.798], [1.644, 7.231, 12.903], [9.359, 8.261, 9.777], [4.03, 2.137, 13.686], [6.52, 6.814, 10.122], [6.495, 3.527, 14.604], [10.094, 4.834, 10.358], [5.445, 3.478, 11.015], [1.498, 8.148, 5.2], [10.365, 4.466, 8.787], [7.581, 1.008, 11.316], [6.758, 9.815, 5.569], [2.825, 8.132, 7.41], [6.276, 3.136, 9.646], [8.307, 6.558, 8.08], [2.994, 7.885, 5.803], [4.207, 8.071, 9.854], [2.81, 0.564, 9.955], [4.221, 4.35, 11.617], [8.932, 0.849, 6.619], [0.836, 9.653, 10.913], [9.318, 9.075, 5.301], [3.603, 5.219, 6.88], [0.397, 2.699, 6.872], [4.455, 2.186, 7.267], [5.073, 0.924, 6.43], [4.182, 5.727, 10.798], [0.301, 6.1, 11.07], [5.297, 2.321, 8.666], [10.45, 8.149, 7.409], [1.056, 3.74, 7.98], [6.136, 0.318, 11.497], [9.045, 8.014, 8.238], [8.076, 9.159, 7.661], [2.294, 6.002, 24.781], [2.298, 4.629, 21.198], [9.289, 6.002, 24.778], [9.122, 8.873, 19.4], [7.423, 10.109, 19.075], [3.922, 5.75, 20.671], [10.502, 7.477, 19.787], [7.723, 1.126, 20.557], [9.283, 3.193, 24.837], [2.288, 0.752, 24.787], [0.54, 2.044, 24.415], [0.544, 0.79, 22.831], [9.414, 3.466, 18.683], [9.296, 9.881, 23.318], [9.294, 0.754, 24.789], [0.54, 3.517, 23.029], [4.042, 7.292, 24.413], [9.226, 3.655, 16.784], [7.452, 7.643, 19.967], [5.791, 8.442, 24.84], [7.544, 5.782, 20.641], [5.787, 0.752, 24.774], [4.331, 10.603, 17.024], [7.549, 0.785, 22.831], [2.292, 4.63, 23.31], [2.571, 2.115, 20.27], [5.178, 8.722, 17.394], [6.275, 9.061, 14.211], [4.168, 1.012, 20.779], [5.66, 9.893, 21.187], [9.287, 4.628, 23.311], [7.527, 6.038, 22.831], [0.676, 5.853, 20.722], [5.844, 8.916, 19.428], [0.577, 2.201, 18.721], [5.784, 4.632, 23.314], [2.294, 3.194, 24.838], [9.327, 5.064, 21.214], [2.292, 8.444, 24.839], [1.977, 4.276, 16.742], [0.979, 1.148, 15.568], [5.841, 1.993, 20.46], [7.546, 8.763, 23.028], [9.428, 2.241, 20.806], [5.787, 6.0, 24.792], [0.289, 10.157, 19.284], [4.029, 0.783, 22.826], [3.82, 4.791, 18.845], [5.792, 9.874, 23.31], [5.784, 3.192, 24.838], [2.248, 7.26, 17.572], [4.043, 8.759, 23.02], [9.126, 10.114, 21.167], [4.036, 2.043, 24.407], [2.223, 3.403, 18.55], [4.038, 3.506, 23.012], [5.776, 5.006, 21.152], [7.541, 7.292, 24.415], [0.544, 8.763, 23.018], [0.546, 6.04, 22.826], [7.534, 3.512, 23.019], [0.622, 1.158, 20.576], [0.544, 7.296, 24.409], [2.293, 9.88, 23.312], [4.046, 6.036, 22.829], [2.688, 8.562, 13.747], [4.145, 7.569, 14.74], [4.534, 4.791, 15.723], [7.537, 2.046, 24.409], [9.296, 8.442, 24.841], [2.292, 10.196, 21.162], [0.619, 4.763, 19.04], [2.089, 8.79, 19.336], [4.647, 7.252, 19.478], [5.718, 0.825, 13.65], [7.515, 2.204, 10.162], [3.344, 10.382, 15.169], [5.885, 0.897, 16.119], [2.366, 7.092, 20.77], [7.855, 4.859, 18.967], [8.066, 1.964, 18.692], [4.132, 6.565, 17.146], [2.241, 10.013, 17.327], [4.223, 10.313, 19.114], [8.727, 0.427, 16.494], [9.236, 8.622, 17.489], [6.323, 6.244, 14.363], [6.094, 3.268, 17.6], [10.377, 6.404, 16.459], [2.664, 2.876, 15.192], [2.779, 3.68, 11.455], [9.042, 3.649, 13.976]]}, "run_times": ["melt and quench of 2 cells with the learned potential PET-MAD, 64 runs (164 atoms): 2,146 to 8,077 s each on 4 vCPUs (AMD EPYC, Intel Xeon).", "r²SCAN relaxation, 128 runs (164 atoms): 296 to 2,464 s each on 16 vCPUs (AMD EPYC, Intel Xeon).", "HSE06 single point, 4 runs (164 atoms): 992 to 1,272 s each on 16 vCPUs (Intel Xeon)."]}